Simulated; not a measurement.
{"formula": "CrTiO3(OH)", "space_group": "Pmc2_1", "property": "altermagnetism and spin splitting", "method": {"name": "r²SCAN+U (U = 1 eV on Cr and 1.4 eV on Ti)", "program": "dft", "known_error": "Its classing of a given order agreed with a second analysis for all 137 antiferromagnets in our tests, so it is as sure as the calculated order and structure."}, "notes": ["These values belong to the calculated collinear order, which may well not be the real one, and another order would have others.", "The remaining notes are on the crystal's structure and ground state.", "In our tests on oxides, the gap in r²SCAN with a U missed measured ones by 0.5 eV on average, and was about as often too wide as too narrow.", "r²SCAN+U can choose the wrong magnetic order, or give one to a crystal that really has none."], "values": {"is_altermagnet": false, "largest_spin_moment_within_a_sphere_μB": 2.39, "best_other_order_less_best_altermagnet_meV_per_magnetic_atom": -5.6}, "structure": {"cell": {"a": 2.948, "b": 4.72, "c": 9.737}, "sites": [["Cr", "2a", 0, 0.2077, 0], ["Ti", "2b", 0.5, 0.302, 0.2829], ["O", "2a", 0, 0.084, 0.3582], ["O", "2a", 0, 0.4509, 0.168], ["O", "2b", 0.5, 0.0152, 0.1031], ["O", "2b", 0.5, 0.4163, 0.9139], ["H", "2b", 0.5, 0.1895, 0.6124]], "relaxed_in": "r²SCAN+U (U = 1 eV on Cr and 1.4 eV on Ti)", "starting_structure": "a calculated one, made by putting other elements into a structure from the Materials Project or the Crystallography Open Database and relaxing it with the learned potential PET-OMat"}, "ground_state": {"method": "r²SCAN+U", "program": "dft", "energy_above_hull_meV_per_atom": 15, "magnetic_order": "antiferromagnetic"}, "notes_on_the_results": {"notes": ["In the calculated order, spins are opposed in all of the Cr–Cr pairs at 2.95 Å. The real crystal's pattern can be another.", "It isn't an altermagnet, since a translation takes one spin's atoms to the other's, which makes the two spins' bands the same at every k-point. Of the orders that were searched, the best altermagnet lies 5.6 meV per Cr higher. That compares the best order of each sort on the structure and k-points of the search's rougher runs, and so leaves out what each gains by relaxing."]}}